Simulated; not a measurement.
{"formula": "NbIrS4", "space_group": "Pmn2_1", "property": "relaxed structure and formation energy", "method": {"name": "r²SCAN+rVV10", "program": "dft", "known_error": "On layered crystals in our tests, it missed measured formation enthalpies by 0.08 eV per atom and volumes by 1.9% on average. Its competing phases and elements may have used one too. Put on one zero, their energies agreed within 0.13 meV per atom in nine of ten, but about one magnetic run in fifty ended in another state."}, "notes": ["A learned potential took the relaxation's first steps, and DFT finished it. No distortion of lower symmetry was looked for, except any that an order of spins or orbitals brings, so the crystal may be unstable against one.", "The values with spin–orbit coupling rest on a further run, with no atom moved. All the others leave it out.", "The hull is built from a list of measured and predicted phases of these elements, in the same method. Most of those were relaxed by a learned potential and then loosely by DFT, which in a few left the potential's cell as it was.", "In our tests the cohesive energies of 22 transition metals missed by 0.4 eV per atom on average, and a compound carries its elements' errors in proportion.", "A label such as Ir1 counts that element's sites, in the structure's order.", "The formation energy is relative to fcc Ir, bcc Nb and orthorhombic S₈."], "caution": "Some of these results are doubtful; see the notes after them.", "structure": {"cell": {"a": 3.474, "b": 11.287, "c": 11.796}, "sites": [["Ir", "2a", 0, 0.0348, 0], ["Ir", "2a", 0, 0.2421, 0.496], ["Nb", "2a", 0, 0.5507, 1.0029], ["Nb", "2a", 0, 0.7575, 0.4954], ["S", "2a", 0, 0.0583, 0.3949], ["S", "2a", 0, 0.1867, 0.8596], ["S", "2a", 0, 0.3487, 0.1102], ["S", "2a", 0, 0.3921, 0.6385], ["S", "2a", 0, 0.5555, 0.3895], ["S", "2a", 0, 0.7003, 0.8656], ["S", "2a", 0, 0.8513, 0.1004], ["S", "2a", 0, 0.9093, 0.6308]], "relaxed_in": "r²SCAN+rVV10", "before_relaxation": {"source": "a guess, made by putting other elements into another crystal's structure, and relaxing or resizing it with learned potentials", "space_group": "Pmn2_1", "cell": {"a": 3.48, "b": 11.431, "c": 12.501}, "sites": [["Ir", "2a", 0, 0.036, 0], ["Ir", "2a", 0, 0.247, 0.4865], ["Nb", "2a", 0, 0.5447, 0.9912], ["Nb", "2a", 0, 0.7557, 0.4964], ["S", "2a", 0, 0.0576, 0.3971], ["S", "2a", 0, 0.185, 0.8695], ["S", "2a", 0, 0.3508, 0.102], ["S", "2a", 0, 0.3958, 0.6179], ["S", "2a", 0, 0.5618, 0.3853], ["S", "2a", 0, 0.6965, 0.8644], ["S", "2a", 0, 0.8467, 0.0899], ["S", "2a", 0, 0.9082, 0.6225]]}}, "values": {"formation_energy_eV_per_atom": -0.906, "energy_above_hull_meV_per_atom": 0, "cohesive_energy_eV_per_atom": 5.35, "band_gap_eV": 0.37, "gap_is_direct": false, "least_direct_gap_eV": 0.44, "density_g_per_cm3": 5.94, "volume_Å3_per_atom": 19.27, "magnetic_order": "none", "formation_energy_with_spin_orbit_eV_per_atom": -0.905, "band_gap_with_spin_orbit_eV": 0.36, "least_direct_gap_with_spin_orbit_eV": 0.43, "dimensions_of_bonding": 2, "is_polar": true, "nearest_neighbours_Å": {"Nb–S": 2.34, "Ir–S": 2.38}, "neighbours": {"Ir1 and Ir2": "6 S at 2.38 to 2.41 Å and 2 Nb at 2.91 to 2.92 Å [IrS₆ octahedron, angles 83 to 105°]", "Nb1 and Nb2": "6 S at 2.34 to 2.61 Å and 2 Ir at 2.91 to 2.92 Å [NbS₆ octahedron, uneven bonds, angles 81 to 105°]", "S1 and S7": "3 Ir at 2.38 to 2.39 Å", "S2 and S4": "1 Ir at 2.38 to 2.39 Å and 2 Nb at 2.45 Å", "S3 and S5": "3 Nb at 2.50 to 2.61 Å", "S6 and S8": "1 Nb at 2.34 Å and 2 Ir at 2.41 Å"}, "shortest_distances_of_other_pairs_Å": {"Ir–Ir": 3.47, "Nb–Nb": 3.47}, "lowest_mixture_of_other_formulas": [{"formula": "IrS2", "space_group": "Pnma", "share_of_atoms": 0.5, "formation_energy_eV_per_atom": -0.531, "structure_is_from": "the Materials Project"}, {"formula": "NbS2", "space_group": "P6_3/mmc", "share_of_atoms": 0.5, "formation_energy_eV_per_atom": -1.225, "structure_is_from": "the Materials Project"}], "energy_above_that_mixture_meV_per_atom": -28}, "notes_on_the_results": {"notes": ["With a gap as narrow as this crystal's, r²SCAN+rVV10 can put the wrong valley lowest, as it does in Ge.", "Through its 6 S, each Ir shares edges with 4 Ir and 2 Nb. Through its 6 S, each Nb shares edges with 2 Ir and 4 Nb.", "The strongest bonds, judged by their lengths, form layers, and the shortest contact between those is S–S at 3.48 Å.", "Learned potentials relaxed some other structures of this formula and put them higher, and DFT didn't calculate them, so one may still be lower.", "No moments survive from a start with parallel spins.", "The band gap is indirect, from a point near k = (0.03, 0.5, 0.33) to Γ. The least direct gap lies at a point near k = (0, 0.5, 0.22). Here k is in the reciprocal axes of the conventional cell.", "Spin–orbit coupling changes the gap by at most a third, and on average narrows the direct gaps by under a third of the least one, so the bands are taken not to be inverted by it.", "In r²SCAN+rVV10, a gap as narrow as this crystal's is often half the real one, or less."]}, "run_times": {"relaxation_and_ground_state": ["The learned potential PET-MAD, first guess at the structure, which DFT may not use (24 atoms): 13 s on 4 vCPUs (Intel Xeon).", "r²SCAN+rVV10 single point, 3 runs (24 atoms): from 17 s (32 k-points, spin-polarised, light settings) to 22 s (24 k-points, spin-polarised) on 16 vCPUs (AMD EPYC), summing to 59 s.", "r²SCAN+rVV10 single point, 2 runs (24 atoms, 32 k-points): 20 s (light settings) and 24 s on 4 vCPUs (AMD EPYC).", "r²SCAN+rVV10 relaxation, 2 runs (24 atoms): 23 s (96 k-points, 2 steps) and 38 s (40 k-points, 9 steps) on 16 vCPUs (AMD EPYC).", "r²SCAN+rVV10 single point with band energies, 2 runs (24 atoms, 48 k-points): 14 s (bands at 12 k-points) and 33 s (bands at 88 k-points) on 16 vCPUs (AMD EPYC).", "r²SCAN+rVV10+SOC single point with band energies, 2 runs (24 atoms, 32 k-points): 40 s (bands at 14 k-points) and 44 s (with a search for the band edges over many further k-points) on 16 vCPUs (AMD EPYC).", "Together these used 71 vCPU-minutes."]}}